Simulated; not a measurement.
{"material": "amorphous W₇₅Hf₁₁Ni₈Si₆", "nominal_atomic_percent": {"Hf": 11.0, "Ni": 8.0, "Si": 6.0, "W": 75.0}, "how_its_cells_were_made": "The learned potential PET-MAD-S 1.6 cooled 6 melts of about 100 atoms (starting temperature 3600 to 3800 K) at 39 to 42 K/ps, with its pressure corrected to DFT's, to 45% of their starting temperature, and then to 300 K in a few ps. VASP, in r²SCAN at one k-point, without spin, then relaxed each glass's atoms and volume at 0 K. So fast a quench leaves more disorder than a real glass has, and the composition may really crystallise or unmix.", "cell": "Number 4 of 6. One cell's values scatter about the glass's.", "atoms_in_the_cell": {"Hf": 11, "Ni": 8, "Si": 6, "W": 75}, "structure": {"method": "A learned potential's quench, relaxed in r²SCAN by VASP.", "cubic_cell_side_angstrom": 11.765, "positions_angstrom": {"Hf": [[3.03, 2.29, 7.26], [10.42, 6.55, 9.49], [8.85, 9.41, 6.25], [3.82, 11.45, 8.55], [10.61, 3.86, 0.13], [0.65, 11.16, 8.89], [0.63, 6.42, 0.55], [6.89, 10.93, 2.24], [1.88, 2.41, 10.14], [2.79, 5.17, 2.73], [5.15, 2.98, 9.61]], "Ni": [[4.34, 11.57, 1.35], [0.02, 4.6, 2.37], [8.74, 7.34, 7.78], [1.74, 8.14, 5.81], [3.89, 0.48, 5.68], [1.81, 0.01, 10.91], [4.31, 4.39, 6.59], [4.45, 10.46, 3.8]], "Si": [[0.14, 1.76, 7.97], [11.39, 9.32, 4.81], [4.07, 0.75, 11.11], [1.5, 3.79, 0.64], [9.38, 10.09, 1.74], [6.68, 0.75, 9.95]], "W": [[7.95, 4.77, 9.52], [3.95, 7.01, 7.18], [6.99, 10.48, 8.4], [6.37, 1.56, 0.75], [11.02, 6.87, 5.98], [8.32, 0.89, 5.92], [0.05, 11.59, 3.32], [3.36, 9.76, 10.98], [0.53, 4.32, 7.56], [0.79, 8.77, 10.63], [2.43, 9.11, 8.22], [6.4, 11.08, 5.32], [10.85, 11.56, 6.23], [9.85, 8.39, 11.68], [2.57, 0.39, 3.35], [10.72, 1.14, 10.45], [3.11, 4.8, 8.61], [11.21, 10.76, 0.13], [8.08, 6.66, 5.39], [2.92, 7.13, 10.09], [9.98, 5.19, 3.98], [5.43, 5.68, 4.64], [5.97, 0.94, 7.52], [3.43, 3.01, 4.44], [5.23, 6.47, 2.02], [10.21, 2.6, 6.29], [6.6, 5.25, 7.13], [7.82, 2.88, 7.74], [1.7, 10.78, 5.98], [5.07, 1.09, 3.41], [5.8, 2.68, 5.61], [9.45, 0.95, 1.38], [7.6, 1.54, 3.49], [3.79, 7.63, 4.21], [8.3, 2.44, 10.85], [10.31, 2.24, 3.54], [9.49, 4.98, 6.98], [9.43, 8.09, 3.52], [9.26, 11.09, 4.03], [7.84, 6.31, 11.63], [0.88, 5.01, 10.05], [0.61, 6.93, 3.63], [9.93, 6.36, 1.63], [7.94, 3.84, 4.83], [2.01, 9.4, 3.61], [6.04, 4.39, 0.31], [7.63, 5.93, 2.76], [1.32, 2.59, 2.94], [1.25, 6.81, 7.99], [0.43, 4.11, 4.91], [7.63, 8.33, 9.86], [4.16, 9.6, 6.14], [11.52, 8.98, 7.47], [2.35, 5.61, 5.67], [5.21, 7.56, 11.45], [9.84, 9.84, 9.29], [5.79, 3.66, 2.87], [3.54, 5.01, 11.56], [1.94, 10.6, 1.25], [6.31, 8.13, 6.76], [0.47, 1.28, 0.97], [8.44, 11.02, 11.22], [5.0, 8.77, 9.04], [11.72, 8.88, 1.94], [6.62, 8.43, 3.99], [8.37, 3.56, 1.76], [5.88, 10.37, 11.19], [10.29, 3.38, 9.11], [3.77, 2.57, 1.23], [4.69, 9.18, 1.83], [2.71, 7.79, 1.3], [7.38, 8.46, 1.15], [5.52, 5.93, 9.48], [9.1, 0.57, 8.51], [1.04, 1.52, 5.48]]}}, "density": {"method": "The volume that VASP's r²SCAN gave after the learned potential's quench.", "known_error": "Against 31 measured amorphous metals it was 3% high on average, and its root-mean-square error in a change was 9%.", "g_per_cm3": 16.7}, "resistivity": {"method": "Calculated by the Kubo–Greenwood formula, in r²SCAN without spin, by our plane-wave PAW DFT code, at 500 eV on a shifted 3×3×3 mesh. The formula's delta function is broadened to a half-width of 0.1 eV at 1/e of its height. The conductivity is averaged over the axes. The structure is VASP's relaxed one, with no thermal motion, so the temperature enters only by the Fermi function. Spin–orbit coupling, localisation beyond the cell, and a real sample's impurities, voids and surfaces are left out.", "known_error": "It narrowly missed our bar on 93 measured amorphous metals with under 40% of Mn, Fe and Co. It was about 10% low on average, and the root-mean-square error of the logarithm was 26% (32% among films), against 53% for one constant. By a split made afterwards, the 71 that are based on transition metals give 21% against 28%, with 83% of clearly different pairs in the right order, where our bar is 85%. All ten that measure over 300 µΩ cm came out at 0.4 to 0.7 of that. Only one of the 93 held nitrogen, and none was a boride or phosphide of an early transition metal.", "at_300_k_microohm_cm": 159.0, "at_other_broadenings_microohm_cm": {"0.05 eV": 158.0, "0.2 eV": 157.0, "0.4 eV": 150.0}, "notes_on_the_results": {"cautions": ["Among the checked alloys that were calculated at 100 to 200 µΩ cm, one constant did as well as this method (22%), so a small difference from another such alloy may not be real."]}}, "density_of_states": {"method": "Our sums over the same levels, in r²SCAN without spin, by our plane-wave PAW DFT code, each broadened by exp(−x²/s²) with s = 0.15 eV, and counting both spins.", "known_error": "It wasn't checked against measurements. A measured Sommerfeld coefficient is larger than the bare one, by the electrons' coupling to vibrations and spins.", "at_the_fermi_level_per_ev_and_atom": 0.7}, "run_times": ["r²SCAN ground state and Kubo–Greenwood sums in our DFT code (100 atoms): 426 s on 16 vCPUs (AMD EPYC)."]}